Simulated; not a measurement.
{"formula": "Ta2S3", "space_group": "P6_322", "property": "band gap", "method": {"name": "HSE06, without phonons or spin–orbit coupling", "program": "dft", "known_error": "In our one test on a magnet of a 4d or 5d metal HSE06's gap was about 2 eV wider than the measured one, and in 44 magnetic insulators of 3d metals it missed by 0.7 eV on average."}, "notes": ["HSE06 with spin–orbit coupling isn't set up here for magnets.", "Spin–orbit coupling, which is left out, may change this gap.", "The remaining notes are on the crystal's structure and ground state.", "The magnetic orders were compared without spin–orbit coupling, which is strong on Ta, and can change which is lowest.", "r²SCAN can choose the wrong magnetic order, or give one to a crystal that really has none."], "caution": "Some of these results are doubtful; see the notes after them.", "structure": {"cell": {"a": 5.763, "c": 12.631}, "sites": [["Ta", "2a", 0, 0, 0], ["Ta", "2c", "1/3", "2/3", 0.25], ["Ta", "4f", "1/3", "2/3", 0.5024], ["S", "12i", -0.0014, 0.3316, 0.8754]], "relaxed_in": "r²SCAN", "starting_structure": "a guess, made by putting other elements into another crystal's structure, and relaxing or resizing it with learned potentials"}, "values": {"band_gap_eV": 0.48, "gap_type": "indirect", "valence_top_at": "Γ", "conduction_bottom_at": "M", "least_direct_gap_eV": 1.0, "least_direct_gap_at": "Γ", "band_gap_with_spin_orbit_eV": null}, "ground_state": {"method": "r²SCAN", "program": "dft", "energy_above_hull_meV_per_atom": 0, "band_gap_eV": 0.23, "band_gap_with_spin_orbit_eV": 0.06, "magnetic_order": "antiferromagnetic"}, "notes_on_the_results": {"notes": ["HSE06 can hold up moments and open a false gap in a compound of a 4d or 5d metal that is really a metal, as many ruthenates and molybdates are.", "The remaining notes are on the crystal's structure and ground state.", "Calculated moments can open a gap as narrow as this crystal's in one that is really a metal, as r²SCAN's do in TaSe₂, though a real gap may also be wider."]}, "run_times": {"this_property": ["HSE06 single point with band energies, 2 runs (20 atoms, 32 k-points, spin-polarised): 81 s (bands at 2 k-points) and 1.9 min (bands at 3 k-points) on 16 vCPUs (AMD EPYC).", "PBEsol+U single point, 2 runs (20 atoms, 18 k-points, spin-polarised): 16 to 17 s each on 4 vCPUs (AMD EPYC).", "PBEsol+U search for the lowest filling of the orbitals (20 atoms, 18 k-points, spin-polarised, light settings): 13 s on 4 vCPUs (AMD EPYC).", "HSE06 single point with band energies (20 atoms, 32 k-points, bands at 2 k-points, spin-polarised): 2.1 min on 32 vCPUs (AMD EPYC).", "Together these used 2.0 vCPU-hours."]}}